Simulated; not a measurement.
{"formula": "KCeS2", "space_group": "R-3m", "property": "phonon spectrum", "method": {"name": "harmonic phonons by finite displacements in r²SCAN+rVV10", "program": "The DFT code for the forces and phonopy 4.13 for the interpolation, with our own scripts for the force constants and sums", "known_error": "In our tests of r²SCAN on magnetic insulators, mostly with a U, the highest optical frequency at Γ, without any longitudinal shift, was typically 1% from the measured one and at worst 35% (17 crystals), and the entropy, which lacks the spins' part, up to 22% too low (4)."}, "notes": ["The force constants are from frozen waves at 4 distinct wavevectors, on a superlattice that is at least 8 Å across.", "The LO–TO splitting is from Born charges and ε∞ found by perturbation theory with PBEsol+U, on the crystal as relaxed in PBEsol+U, with a U of 4 eV on Ce, so the longitudinal modes and the highest frequency are less sure than the rest.", "The optical frequencies at Γ are without the shift of the longitudinal modes.", "On a superlattice under 10 Å across the displacements may be off by 5% or more, since it has few of the long waves on which they rest.", "The sums over the modes are given whether or not the crystal survives to each temperature, and leave out anharmonicity, thermal expansion and the spins' part.", "An instability between the calculated wavevectors could be missed, as could a weak one to a uniform strain.", "The Debye temperature is that of a Debye spectrum with the same mean frequency, and can lie far from the usual one, which rests on the sound waves.", "The dispersion's lines are in the reciprocal axes of the conventional cell, and run from Γ up to the wave that doubles the primitive cell. A point with * is interpolated, which is least sure for the lowest branches, and can make a real mode imaginary. At ζ = 0 the longitudinal modes have their shift for that direction. On a superlattice under 10 Å across, a low mode with * can be off by half or more, as one was in our test of HfVGe.", "Wavevectors q are in the reciprocal axes of the conventional cell.", "The remaining notes are on the crystal's structure and ground state.", "r²SCAN leaves the 4f electron of trivalent Ce at the Fermi level, which can make an insulator a metal. A partly filled 4f shell has several states in r²SCAN, and a calculation can end in one that is up to 0.1 eV per atom above the lowest.", "r²SCAN+rVV10 can choose the wrong magnetic order, or give one to a crystal that really has none."], "caution": "The crystal's structure or ground state is in some doubt; see the notes after the results.", "values": {"has_imaginary_modes": false, "highest_frequency_cm-1": 290, "optical_frequencies_at_gamma_cm-1": [103, 103, 161, 180, 180, 196, 196, 226, 250], "highest_longitudinal_frequency_at_gamma_cm-1": 290, "frequencies_at_zone_boundary_cm-1": {"q = (0, 0, 3/2)": [44, 44, 70, 93, 93, 147, 177, 177, 199, 199, 266, 275], "q = (0, 1/2, 1)": [72, 83, 105, 115, 135, 164, 189, 193, 199, 206, 221, 258], "q = (1/2, 0, 1/2)": [84, 88, 102, 134, 136, 141, 185, 197, 206, 210, 218, 256]}, "dispersion_cm-1": {"(ζ, 0, 0)": {"ζ = 0": [0, 0, 0, 103, 103, 161, 180, 196, 196, 226, 250, 290], "ζ = 3/8*": [79, 84, 100, 125, 137, 139, 188, 193, 205, 210, 220, 266], "ζ = 3/4*": [58, 70, 100, 101, 122, 151, 182, 195, 209, 220, 239, 257], "ζ = 9/8*": [51, 54, 71, 95, 104, 148, 179, 195, 198, 211, 254, 274], "ζ = 3/2": [72, 83, 105, 115, 135, 164, 189, 193, 199, 206, 221, 258]}, "(ζ, ζ, 0)": {"ζ = 0": [0, 0, 0, 103, 103, 161, 180, 196, 196, 226, 250, 290], "ζ = 1/6*": [66, 81, 105, 114, 118, 145, 186, 189, 207, 219, 225, 270], "ζ = 1/4*": [79, 102, 115, 116, 133, 141, 189, 192, 205, 218, 222, 246], "ζ = 1/3*": [77, 111, 112, 129, 136, 138, 197, 198, 202, 220, 222, 225], "ζ = 1/2": [72, 83, 105, 115, 135, 164, 189, 193, 199, 206, 221, 258]}, "(0, 0, ζ)": {"ζ = 0": [0, 0, 0, 103, 103, 177, 180, 180, 196, 196, 250, 281], "ζ = 3/8*": [15, 15, 24, 102, 102, 173, 180, 180, 197, 197, 252, 280], "ζ = 3/4*": [29, 29, 46, 99, 99, 163, 179, 179, 198, 198, 257, 279], "ζ = 9/8*": [40, 40, 63, 95, 95, 152, 178, 178, 199, 199, 263, 277], "ζ = 3/2": [44, 44, 70, 93, 93, 147, 177, 177, 199, 199, 266, 275]}}, "density_of_states": {"bin_width_cm-1": 20, "percent_of_modes": [0, 1, 2, 9, 7, 15, 9, 8, 1, 17, 18, 6, 5, 3, 0]}, "mean_frequency_cm-1": 160, "mean_frequency_by_element_cm-1": {"K": 124, "Ce": 114, "S": 202}, "debye_temperature_of_the_mean_frequency_K": 308, "widest_gap_cm-1": 0, "zero_point_energy_meV_per_atom": 29.8, "vibrational_free_energy_meV_per_atom": {"50 K": 29, "100 K": 26, "200 K": 6, "298 K": -24, "600 K": -160, "1000 K": -401}, "vibrational_entropy_J_per_K_mol_atoms": {"50 K": 3.3, "100 K": 11.4, "200 K": 25.0, "298 K": 34.2, "600 K": 51.1, "1000 K": 63.7}, "isochoric_heat_capacity_J_per_K_mol_atoms": {"50 K": 7.3, "100 K": 16.2, "200 K": 22.1, "298 K": 23.6, "600 K": 24.6, "1000 K": 24.8}, "isochoric_specific_heat_at_298_K_J_per_g_K": 0.388, "mean_on_site_force_constant_N_per_m": {"K": 38, "Ce": 132, "S": 80}, "rms_displacement_along_one_axis_at_298_K_Å": {"K": 0.122, "Ce": 0.086, "S": 0.096}, "rms_displacement_along_one_axis_at_0_K_Å": {"K": 0.061, "Ce": 0.036, "S": 0.054}, "rms_displacement_by_axis_at_298_K_Å": {"K": {"c": 0.112, "perpendicular to c": 0.127}, "Ce": {"c": 0.099, "perpendicular to c": 0.078}, "S": {"c": 0.099, "perpendicular to c": 0.094}}}, "structure": {"cell": {"a": 4.219, "c": 21.747}, "sites": [["K", "3a", 0, 0, 0], ["Ce", "3b", 0, 0, 0.5], ["S", "6c", 0, 0, 0.2368]], "relaxed_in": "r²SCAN+rVV10", "starting_structure": "a calculated one from the Materials Project"}, "ground_state": {"method": "r²SCAN+rVV10", "program": "dft", "energy_above_hull_meV_per_atom": 0, "magnetic_order": "ferromagnetic", "kind_of_order_is_decided_in_this_method": false}, "notes_on_the_results": {"notes": ["The zone's boundary is listed only where a wave doubles the cell. The softest mode there has 77% of its kinetic energy on Ce and 23% on S, and moves the atoms mostly perpendicular to c. Ce moves furthest.", "The spectrum has no gap wider than 6 cm⁻¹.", "The forces are those of its calculated ferromagnetic order at 0 K.", "The remaining notes are on the crystal's structure and ground state.", "The magnetic order is undecided, since the lowest states are too close to rank with confidence.", "The gap depends on the order: in r²SCAN+rVV10 and on the same k-points, another state, with opposed spins and no net moment, has a gap that is 0.07 eV wider.", "Beside the open 4f shell of trivalent Ce, the gap in r²SCAN+rVV10 usually opens at the 4f levels, and one of this size was typically a third of HSE06's in our tests."]}, "run_times": {"this_property": ["r²SCAN+rVV10 single point (4 atoms, 512 k-points, spin-polarised): 1.8 min on 4 vCPUs (AMD EPYC).", "r²SCAN+rVV10 single point, 22 runs (spin-polarised): from 66 s (4 atoms, 512 k-points) to 43 min (16 atoms, 128 k-points) on 16 vCPUs (AMD EPYC), summing to 3.6 h.", "PBEsol+U single point, 9 runs (4 atoms, spin-polarised): from 4 s (49 k-points, light settings) to 87 s (108 k-points) on 4 vCPUs (AMD EPYC), summing to 5.2 min.", "PBEsol+U search for the lowest filling of the orbitals, 2 runs (4 atoms, 25 k-points, spin-polarised, light settings): 3 to 29 s each on 4 vCPUs (AMD EPYC).", "PBEsol+U relaxation (4 atoms, 108 k-points, spin-polarised, 5 steps): 23 s on 4 vCPUs (AMD EPYC).", "PBEsol+U single point with band energies, 2 runs (4 atoms, 392 k-points, spin-polarised): 16 s (bands at 8 k-points) and 20 s (bands at 68 k-points) on 4 vCPUs (AMD EPYC).", "PBEsol+U DFPT permittivity and Born charges with their ground state (4 atoms, 196 k-points, 256-point k-mesh for the field's response in a reduced basis, 672-point k-mesh for the sum of the electric susceptibility, spin-polarised): 3.0 min on 4 vCPUs (AMD EPYC).", "phonopy, phonon spectrum and thermal properties from given force constants (4 atoms): 1 s on 4 vCPUs (Intel Xeon).", "phonopy, phonon density of states from given force constants (4 atoms): 1 s on 4 vCPUs (Intel Xeon).", "phonopy, phonon dispersion from given force constants (4 atoms): 1 s on 4 vCPUs (Intel Xeon).", "Together these used 58 vCPU-hours."]}}